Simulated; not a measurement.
{"formula": "Pt7InGe2Bi2", "space_group": "I4/mmm", "property": "relaxed structure and formation energy", "method": {"name": "r²SCAN", "program": "dft", "known_error": "On alloys and other crystals with few anions or none in our tests, it missed measured formation enthalpies by 0.05 eV per atom and volumes by 1.5% on average. Its competing phases and elements may have used any of our builds. Put on one zero, their energies agreed within 0.13 meV per atom in nine of ten, but about one magnetic run in fifty ended in another state."}, "notes": ["A learned potential took the relaxation's first steps, and DFT finished it. No distortion of lower symmetry was looked for, except any that an order of spins or orbitals brings, so the crystal may be unstable against one.", "The values with spin–orbit coupling rest on a further run, with no atom moved. All the others leave it out. In our tests on four compounds of Pb, formation energies lay 0.12 eV per atom below measured enthalpies on average without the coupling, and 0.03 below with it.", "The hull is built from a list of measured and predicted phases of these elements, in the same method. Most of those were relaxed by a learned potential and then loosely by DFT, which in a few left the potential's cell as it was.", "In our tests the cohesive energies of 22 transition metals missed by 0.4 eV per atom on average, and a compound carries its elements' errors in proportion.", "Without spin–orbit coupling, which lowers free atoms of Tl, Pb, Bi and Po, the cohesive energy is too high.", "The states at the Fermi level are averaged over about 0.1 eV.", "A label such as Pt1 counts that element's sites, in the structure's order.", "Our list of phases has no other structure of this formula, so none was compared."], "structure": {"cell": {"a": 3.952, "c": 30.692}, "sites": [["Pt", "2a", 0, 0, 0], ["Pt", "4e", 0, 0, 0.1968], ["Pt", "8g", 0, 0.5, 0.0687], ["In", "2b", 0, 0, 0.5], ["Ge", "4e", 0, 0, 0.1176], ["Bi", "4e", 0, 0, 0.2892]], "relaxed_in": "r²SCAN", "before_relaxation": {"source": "a calculated one from the Alexandria database", "space_group": "I4/mmm", "cell": {"a": 3.991, "c": 30.96}, "sites": [["Pt", "2a", 0, 0, 0], ["Pt", "4e", 0, 0, 0.1966], ["Pt", "8g", 0, 0.5, 0.0684], ["In", "2b", 0, 0, 0.5], ["Ge", "4e", 0, 0, 0.1177], ["Bi", "4e", 0, 0, 0.2891]]}}, "values": {"formation_energy_eV_per_atom": -0.357, "energy_above_hull_meV_per_atom": 60, "cohesive_energy_eV_per_atom": 4.9, "band_gap_eV": 0.0, "states_at_fermi_level_per_eV_per_atom": 0.51, "unenhanced_sommerfeld_coefficient_mJ_per_K2_per_mol_of_atoms": 1.2, "density_g_per_cm3": 14.16, "volume_Å3_per_atom": 19.98, "magnetic_order": "none", "formation_energy_with_spin_orbit_eV_per_atom": -0.299, "band_gap_with_spin_orbit_eV": 0.0, "states_at_fermi_level_with_spin_orbit_per_eV_per_atom": 0.55, "dimensions_of_bonding": 3, "is_polar": false, "nearest_neighbours_Å": {"Pt–Ge": 2.43, "Pt–In": 2.79, "Pt–Bi": 2.83}, "neighbours": {"Pt1": "4 In at 2.79 Å and 8 Pt at 2.89 Å [cuboctahedron]", "Pt2": "1 Ge at 2.43 Å and 5 Bi (4 at 2.83 and 1 at 2.84 Å)", "Pt3": "2 Ge at 2.48 Å (106° apart), 6 Pt (4 at 2.79 and 2 at 2.89 Å) and 2 In at 2.89 Å", "In": "12 Pt (4 at 2.79 and 8 at 2.89 Å) [cuboctahedron]", "Ge": "5 Pt (1 at 2.43 and 4 at 2.48 Å)", "Bi": "5 Pt (4 at 2.83 and 1 at 2.84 Å) [square pyramid]"}, "shortest_distances_of_other_pairs_Å": {"Bi–Bi": 3.69, "In–In": 3.95, "Ge–Ge": 3.95, "Ge–Bi": 4.0}, "lowest_mixture_of_other_formulas": [{"formula": "Pt2Ge", "space_group": "I4/mmm", "share_of_atoms": 0.35, "formation_energy_eV_per_atom": -0.428, "structure_is_by_analogy": true}, {"formula": "PtBi", "space_group": "P6_3/mmc", "share_of_atoms": 0.333, "formation_energy_eV_per_atom": -0.277, "structure_is_from": "the Materials Project"}, {"formula": "Pt3In2Ge", "space_group": "Cmcm", "share_of_atoms": 0.2, "formation_energy_eV_per_atom": -0.612, "structure_is_by_analogy": true}, {"formula": "Pt5InGe", "space_group": "P4/mmm", "share_of_atoms": 0.117, "formation_energy_eV_per_atom": -0.451, "structure_is_by_analogy": true}], "energy_above_that_mixture_meV_per_atom": 60}, "notes_on_the_results": {"notes": ["The formation energy is relative to fcc Pt, tetragonal In, diamond Ge and rhombohedral Bi.", "No lower state came from starting with parallel spins."]}, "run_times": {"relaxation_and_ground_state": ["The learned potential PET-MAD, first guess at the structure, which DFT may not use (12 atoms): 11 s on 4 vCPUs (Intel Xeon).", "r²SCAN single point, 5 runs (12 atoms): from 11 s (49 k-points, spin-polarised) to 45 s (400 k-points) on 4 vCPUs, summing to 2.4 min.", "r²SCAN relaxation, 2 runs (12 atoms, 5 steps): 25 s (200 k-points) and 34 s (400 k-points) on 16 vCPUs (Intel Xeon).", "r²SCAN single point with band energies (12 atoms, 200 k-points, bands at 119 k-points): 15 s on 16 vCPUs (AMD EPYC).", "r²SCAN single point with density of states (12 atoms, 81 k-points, 648-point k-mesh for the density of states): 64 s on 4 vCPUs (Intel Xeon).", "r²SCAN+SOC single point with density of states (12 atoms, 81 k-points, 648-point k-mesh for the density of states): 29 s on 16 vCPUs (AMD EPYC).", "Together these used 42 vCPU-minutes."]}}